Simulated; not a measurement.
{"property": "migration barrier of a dopant or an impurity", "host": "SnO2", "host_structure": "rutile", "guest": "Au", "defect": "interstitial Au", "charge": 1, "unpaired_electrons": 0, "choice_of_charge": "A rough first look in r²SCAN tried the charges +3, +1 and −1. This one was taken as the lowest of those over part of the gap. It needn't be the stable one at a given Fermi level.", "definition": "The highest point of the lowest path that was found on which the guest can travel without end in at least one direction, counted from the defect's lowest form (a form is a relaxed local minimum), at a fixed charge and spin. As for diffusion in equilibrium, the path needn't pass through that form, though a guest that starts there has to get out of it first. The guest may take a host atom's site while that atom stays beside it (within 3.3 Å for the lowest form, unless the path has a lower one, and about 4.7 Å on the way, or 0.3 Å more in the larger cell). It leaves out the energy to form the defect, and any trapping at others.", "method": "Plane-wave PAW DFT in our DFT code, on the host's r²SCAN lattice, with the supercell fixed and all atoms free. Forms were relaxed from many starts and joined by climbing-image elastic bands, in r²SCAN at 420 eV, in 72 sites with one mean-value k-point. The search then went on from its low forms and hops in 270 sites with one mean-value k-point. In all it took 61 relaxations and 37 bands in r²SCAN. r²SCAN's barrier is from single points on the deciding structures, at 520 eV with 2×2×2 k-points. HSE06's adds to each of those the change from r²SCAN to HSE06 in the 72-site cell, where both relaxed the forms and the bands. HSE06 had no search of its own. The barrier has no spin polarisation. Single points at 420 eV, with the searches' k-points, then tested the lowest form and the highest saddle against r²SCAN's triplet and, if that lay under 2.5 eV above, against a start with opposite spins. Warnings about magnetism can come from those. A charged cell has a uniform background, and no correction, which would nearly cancel in a barrier. There is no zero-point, thermal, spin–orbit or added dispersion term.", "known_errors": "Against measured barriers of interstitials, r²SCAN missed 13 in covalent semiconductors, mostly silicon, by 0.11 eV on average (at worst 0.75 too low); 5 of H, Li and He in TiO₂, SnO₂ and In₂O₃ by 0.42 eV on average (at worst 1.15 too low); and 10 loosely measured ones, most in nitrides, by 0.43 eV on average (at worst 1.15 too low). HSE06 did about as well. None was of a halogen or in HfO₂, ZrO₂ or Al₂O₃, and a measured barrier can include trapping or be along a harder direction. The search can miss a lower form or path. A second one, with other random starts and twice the effort, moved 3 of 97 barriers by over 0.1 eV. VASP, on the same structures, came within 0.02 eV of 18 r²SCAN barriers of closed-shell defects in hosts with a gap, on average, and 0.11 at worst.", "migration_barrier_eV": {"r2SCAN": 0.18, "HSE06": 0.18}, "r2SCAN_barrier_is_for_travel": "along [0 0 1]", "directions": {"about": "These are r²SCAN's as relaxed, and those by extent count from form A. Directions and planes are in the conventional cell, and stand for their equivalents, which together may span more dimensions than one path does. All but the lowest had a lighter search, and so are upper bounds.", "r2SCAN_barriers_by_extent_of_travel_eV": {"along [0 0 1]": 0.18, "in all three dimensions": 0.87}}, "path": {"about": "Structures and energies here are r²SCAN's as relaxed, before the final single points, and energies count from form A. A letter stands for all of a form's copies by symmetry, and a hop may be taken either way. Up to five of the lowest forms are listed, with those on the path. Other atoms than those named may lie well off their sites.", "forms": {"A": {"r2SCAN_energy_eV": 0.0, "is": "Au between the sites. Nearest to the guest are 2 O at 2.02 Å."}, "B": {"r2SCAN_energy_eV": 0.18, "is": "Au between the sites. Nearest to the guest are 4 O at 2.23 to 2.24 Å and 4 Sn at 2.70 to 2.71 Å."}, "C": {"r2SCAN_energy_eV": 0.54, "is": "Au between the sites. Nearest to the guest are 2 O at 2.02 Å, 2 O at 2.32 to 2.33 Å and 1 Sn at 2.46 Å."}}, "hops": [{"hop": 1, "between": ["A", "A"], "largest_moves": "Au by 1.6 Å", "r2SCAN_energies_along_it_eV": [0.0, 0.08, 0.18, 0.08, 0.0], "is_the_highest": true}], "a_sequence_of_hops_that_repeats": [1], "at_the_highest_saddle": "Nearest to the guest are 4 O at 2.23 to 2.24 Å and 4 Sn at 2.69 to 2.71 Å."}, "r2SCAN_as_relaxed_by_sites_in_the_supercell_eV": {"72": 0.16, "270": 0.18, "72, for the larger cell's form and saddle": 0.16}, "structures": {"about": "The cells are the host's r²SCAN ones. The atoms are those within 4.5 Å of the guest, in Å from it, as r²SCAN relaxed them. The saddle needn't lie beside the lowest form.", "space_group": "P4_2/mnm (136)", "conventional_cell_ang": [[4.76, 0.0, 0.0], [0.0, 4.76, 0.0], [0.0, 0.0, 3.2]], "supercell_ang": [[14.28, 0.0, 0.0], [0.0, 14.28, 0.0], [0.0, 0.0, 16.002]], "lowest_form": ["Au 0.00 0.00 0.00", "O 1.08 1.71 -0.01", "O -1.09 -1.71 -0.01", "O -1.65 1.09 1.62", "O 1.64 -1.12 1.62", "O -1.66 1.09 -1.65", "O 1.64 -1.12 -1.65", "Sn 2.63 -0.10 -0.01", "Sn -2.64 0.07 -0.01", "Sn -0.06 2.50 1.64", "Sn -0.06 2.49 -1.66", "Sn 0.04 -2.52 1.64", "Sn 0.04 -2.51 -1.66", "O -0.95 3.34 -0.01", "O 0.93 -3.36 -0.01", "O 0.88 1.42 3.14", "O -0.90 -1.44 3.14", "O 0.88 1.42 -3.17", "O -0.90 -1.44 -3.17", "O 3.32 0.90 1.60", "O 3.32 0.91 -1.62", "O -3.34 -0.93 1.60", "O -3.34 -0.93 -1.63", "Sn 2.38 -0.03 3.20", "Sn -2.40 0.01 3.20", "Sn 2.38 -0.03 -3.22", "Sn -2.40 0.01 -3.22", "O 3.97 -1.52 -0.01", "O -3.99 1.50 -0.01", "O 1.43 3.88 1.60", "O 1.43 3.88 -1.62", "O -1.45 -3.90 1.60", "O -1.46 -3.90 -1.62"], "highest_saddle": ["Au 0.00 0.00 0.00", "O -1.15 -1.71 0.86", "O -1.70 1.17 -0.87", "O 1.17 1.71 0.86", "O 1.72 -1.15 -0.86", "Sn -2.56 0.00 0.84", "Sn 0.01 -2.57 -0.84", "Sn 0.01 2.57 -0.84", "Sn 2.58 0.01 0.84", "O -1.46 0.92 2.37", "O -0.91 -1.46 -2.37", "O 1.48 -0.92 2.36", "O 0.93 1.47 -2.37", "Sn -2.41 0.01 -2.43", "Sn 0.01 -2.42 2.42", "Sn 0.01 2.42 2.42", "Sn 2.43 0.00 -2.43", "O -3.31 -0.92 -0.81", "O -0.91 3.32 0.80", "O 0.94 -3.32 0.80", "O 3.33 0.93 -0.81", "O -3.36 -0.91 2.45", "O -3.91 1.48 0.81", "O -1.46 -3.92 -0.82", "O 0.92 -3.36 -2.46", "O -0.90 3.37 -2.46", "O 3.38 0.91 2.45", "O 1.48 3.92 -0.82", "O 3.93 -1.47 0.81", "O -0.91 -1.45 3.99", "O 0.93 1.45 3.99", "O -1.44 0.92 -4.00", "O 1.46 -0.92 -4.00"]}, "warnings_in_any_run_including_those_set_aside": {"cutoff_below_recommended": "The cutoff of 420 eV is below the recommended 500 eV.", "changed_orbitals": "An atom's p, d or f electrons moved to other orbitals or atoms between two SCF runs.", "barrier_in_doubt": "The path is highest at an end point, so it has no barrier, to the accuracy of force_tolerance.", "neb_electronic_states": "The barrier may be based on energies from two different electronic states.", "neb_end_point": "The first end point is at least 0.007 eV higher than another geometry on the same side of the energy maximum, so the barrier from this end point is underestimated.", "lost_moment": "An atom or the cell lost its initial magnetic moment."}, "run_times": ["a first look at one charge, with several r²SCAN relaxations side by side, in our DFT code (73 atoms): 385 s on 16 vCPUs (AMD EPYC).", "a stretch of the search, which is many r²SCAN relaxations and elastic bands, in our DFT code, 2 runs (73 to 271 atoms): 3,187 to 3,923 s each on 16 vCPUs (AMD EPYC).", "r²SCAN single point, in our DFT code, 2 runs (73 atoms): 14 to 16 s each on 16 vCPUs (AMD EPYC).", "r²SCAN single point, at the higher cutoff and on the finer mesh, in our DFT code, 3 runs (271 atoms): 419 to 468 s each on 16 vCPUs (AMD EPYC).", "relaxations in r²SCAN and then in HSE06, in our DFT code, 2 runs (73 atoms): 81 to 94 s each on 16 vCPUs (AMD EPYC).", "elastic bands in r²SCAN and then in HSE06, with their ends' relaxations, in our DFT code (73 atoms): 333 s on 16 vCPUs (AMD EPYC).", "HSE06 single point, in our DFT code (73 atoms): 45 s on 16 vCPUs (AMD EPYC).", "r²SCAN single points that test a closed shell against spin-polarised states, in our DFT code (271 atoms): 835 s on 16 vCPUs (AMD EPYC).", "r²SCAN and HSE06 single points that test a closed shell against spin-polarised states, in our DFT code, 2 runs (73 atoms): 265 to 329 s each on 16 vCPUs (AMD EPYC)."]}